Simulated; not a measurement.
{"material": "Al0.75Sc0.25N with Ga on 33.3% of the cation sites, stress-free", "series": ["Wurtzites with 16 Ga on cation sites, in a cell of 48 formula units, stress-free: the host changes", "Al0.75Sc0.25N with n Ga on cation sites, in a cell of 48 formula units, stress-free: the number n changes"], "method": "Plane-wave PAW DFT in our DFT code, with static nuclei, in a neutral periodic cell of 48 formula units, Al20Ga16Sc12N48. Structures were searched with the learned potential PET-MAD, which also proposed the steps, and relaxed on r²SCAN+rVV10's forces at the k-point (¼, ¼, ¼). Values in r²SCAN, PBEsol and LDA are each relaxed again in that functional, on its own lattice, and HSE06's are single points on the r²SCAN+rVV10 structures. Energies, gaps and charges are taken on four k-points that include Γ, after a search for lower electronic states, which also tries spin in the main method, and in the others if the gap is narrow. A gap is between the last filled and the first empty level there, a defect's included. The smooth cutoff is centred at 570 eV, or 510 eV in HSE06. The cell's size and c/a are free, and it keeps its hexagonal or cubic shape. The cations are in one fixed quasi-random arrangement. Coordinations are Hoppe's effective ones, with their weighted bond lengths. The layered structure is the wurtzite's own cell, relaxed with each column's mean buckling held at zero, so it needn't be a minimum. Rock salt and zinc blende have a quasi-random arrangement of their own. Two cells' levels are lined up by the mean electrostatic potential at their N atoms. There is no vibrational, surface or interface energy.", "known_errors": ["The checks against measurements give mean differences, for r²SCAN+rVV10 unless another method is named. Our marks were set beforehand. A value's is in brackets, and changes between compositions or stresses have to be within 50% of their size, with 80% going the right way.", "The lattice constant a, against AlScN and GaScN films: 0.8% off on 13 values (mark 1%); the changes are 31% off; 9 of 9 go the right way. This met our marks.", "The ratio c/a, against AlScN, AlBN, GaScN and ZnMgO films: 0.9% off on 20 values (mark 1.5%); the changes are 33% off; 12 of 12 go the right way. This met our marks.", "The HSE06 gap, against AlScN, AlBN, AlYN and ZnMgO films: 12% off on 13 values (mark 10%); the changes are 39% off; 7 of 8 go the right way. This missed our marks.", "The dopant's share past which rock salt is lower than wurtzite, against where it first appears in films: 33% off on 4 values (mark 25%). This missed our marks. It's 49% against 35 to 40% in AlScN, 37% against 58% in ZnMgO, and 19% against 30% in AlCrN.", "Other dopants weren't checked, nor the effects of vacancies or strain.", "VASP's r²SCAN+rVV10 differs by 1% on 7 energies (of 339 meV per formula unit on average).", "In undoped crystals, on 33 energies (of 350 meV per formula unit on average), the differences from the RPA are 3% for r²SCAN+rVV10, 5% for r²SCAN, 9% for PBEsol, 6% for LDA and 4% for HSE06.", "A doped cell's stress-free phases are searched twice, the second time harder. So a lower form may remain.", "Another quasi-random arrangement of the dopants changed 36 energies between phases by 5% on average, and 27 meV per formula unit at most."], "energy_over_the_wurtzite_phase_meV_per_formula_unit": {"layered hexagonal (held flat)": {"r²SCAN+rVV10": 202.9, "r²SCAN": 214.0, "PBEsol": 171.4, "LDA": 169.0, "HSE06": 205.4, "methods_agree_on_the_sign": "yes"}, "rock salt": {"r²SCAN+rVV10": 314.6, "r²SCAN": 364.5, "PBEsol": 254.9, "LDA": 242.2, "HSE06": 343.1, "methods_agree_on_the_sign": "yes"}, "zinc blende": {"r²SCAN+rVV10": 77.6, "r²SCAN": 77.1, "PBEsol": 70.9, "LDA": 72.4, "HSE06": 82.1, "methods_agree_on_the_sign": "yes"}}, "lowest_of_these": {"r²SCAN+rVV10": "wurtzite", "r²SCAN": "wurtzite", "PBEsol": "wurtzite", "LDA": "wurtzite", "HSE06": "wurtzite"}, "changes": {"from": "AlN with Sc on 25% of the cation sites, stress-free", "the layered hexagonal (held flat) phase's energy over the wurtzite phase's, in meV per formula unit": {"r²SCAN+rVV10": 91.3, "r²SCAN": 91.7, "PBEsol": 96.6, "LDA": 102.6, "HSE06": 95.7, "methods_agree_on_the_sign": "yes"}, "the rock salt phase's energy over the wurtzite phase's, in meV per formula unit": {"r²SCAN+rVV10": 156.9, "r²SCAN": 162.1, "PBEsol": 180.4, "LDA": 188.8, "HSE06": 182.8, "methods_agree_on_the_sign": "yes"}, "the zinc blende phase's energy over the wurtzite phase's, in meV per formula unit": {"r²SCAN+rVV10": -22.2, "r²SCAN": -21.8, "PBEsol": -22.5, "LDA": -24.1, "HSE06": -21.6, "methods_agree_on_the_sign": "yes"}, "the wurtzite phase's gap, in eV": {"r²SCAN+rVV10": -0.27, "r²SCAN": -0.3, "PBEsol": -0.32, "LDA": -0.08, "HSE06": -0.36, "methods_agree_on_the_sign": "yes"}, "the wurtzite phase's last filled and first empty levels, in eV": {"HSE06": [0.39, 0.03]}}, "phases": {"wurtzite": {"search": "PET-MAD relaxed 51 starts, of which 51 kept this phase, and r²SCAN+rVV10 refined 2.", "r²SCAN+rVV10": {"a_A": 3.238, "c_A": 5.097, "c_over_a": 1.574, "mean_u": 0.3866, "least_and_most_buckling_of_a_column_A": [0.39, 0.67], "volume_per_cation_site_A3": 23.14, "by_element": {"Al": {"coordination": 4.0, "bond_A": 1.901, "bader_charge_e": 2.49}, "Ga": {"coordination": 4.0, "bond_A": 1.956, "bader_charge_e": 1.65}, "Sc": {"coordination": 4.0, "bond_A": 2.073, "bader_charge_e": 1.89}, "N": {"coordination": 3.8, "bond_A": 1.949, "bader_charge_e": -2.06}}}, "r²SCAN": {"a_A": 3.242, "c_A": 5.11}, "PBEsol": {"a_A": 3.241, "c_A": 5.098}, "LDA": {"a_A": 3.215, "c_A": 5.051}, "gap_eV": {"r²SCAN+rVV10": 3.66, "r²SCAN": 3.67, "PBEsol": 3.11, "LDA": 3.32, "HSE06": 4.45}}, "layered hexagonal (held flat)": {"r²SCAN+rVV10": {"a_A": 3.404, "c_A": 4.386, "c_over_a": 1.288, "mean_u": 0.5, "least_and_most_buckling_of_a_column_A": [0.0, 0.0], "volume_per_cation_site_A3": 22.01, "by_element": {"Al": {"coordination": 4.4, "bond_A": 1.965, "bader_charge_e": 2.51}, "Ga": {"coordination": 4.3, "bond_A": 1.998, "bader_charge_e": 1.7}, "Sc": {"coordination": 4.8, "bond_A": 2.113, "bader_charge_e": 1.89}, "N": {"coordination": 4.4, "bond_A": 2.008, "bader_charge_e": -2.08}}}, "r²SCAN": {"a_A": 3.408, "c_A": 4.399}, "PBEsol": {"a_A": 3.41, "c_A": 4.379}, "LDA": {"a_A": 3.383, "c_A": 4.336}, "gap_eV": {"r²SCAN+rVV10": 2.41, "r²SCAN": 2.42, "PBEsol": 2.01, "LDA": 1.97, "HSE06": 3.27}, "last_filled_and_first_empty_levels'_shifts_from_the_wurtzite_phase_eV": {"HSE06": [1.1, -0.07]}}, "rock salt": {"search": "PET-MAD relaxed 51 starts, of which 51 kept this phase, and r²SCAN+rVV10 refined 2.", "r²SCAN+rVV10": {"a_A": 4.224, "volume_per_cation_site_A3": 18.84, "by_element": {"Ga": {"coordination": 5.9, "bond_A": 2.11, "bader_charge_e": 1.73}, "Sc": {"coordination": 5.9, "bond_A": 2.172, "bader_charge_e": 1.91}, "Al": {"coordination": 5.9, "bond_A": 2.066, "bader_charge_e": 2.52}, "N": {"coordination": 5.8, "bond_A": 2.103, "bader_charge_e": -2.1}}}, "r²SCAN": {"a_A": 4.231}, "PBEsol": {"a_A": 4.226}, "LDA": {"a_A": 4.19}, "gap_eV": {"r²SCAN+rVV10": 2.47, "r²SCAN": 2.49, "PBEsol": 2.0, "LDA": 1.96, "HSE06": 3.31}, "last_filled_and_first_empty_levels'_shifts_from_the_wurtzite_phase_eV": {"HSE06": [0.77, -0.37]}}, "zinc blende": {"search": "PET-MAD relaxed 51 starts, of which 51 kept this phase, and r²SCAN+rVV10 refined 2.", "r²SCAN+rVV10": {"a_A": 4.531, "volume_per_cation_site_A3": 23.26, "by_element": {"Ga": {"coordination": 4.0, "bond_A": 1.957, "bader_charge_e": 1.62}, "Sc": {"coordination": 4.0, "bond_A": 2.066, "bader_charge_e": 1.87}, "Al": {"coordination": 4.0, "bond_A": 1.908, "bader_charge_e": 2.49}, "N": {"coordination": 3.9, "bond_A": 1.953, "bader_charge_e": -2.04}}}, "r²SCAN": {"a_A": 4.539}, "PBEsol": {"a_A": 4.534}, "LDA": {"a_A": 4.495}, "gap_eV": {"r²SCAN+rVV10": 3.44, "r²SCAN": 3.47, "PBEsol": 2.98, "LDA": 2.98, "HSE06": 4.2}, "last_filled_and_first_empty_levels'_shifts_from_the_wurtzite_phase_eV": {"HSE06": [-0.19, -0.43]}}}, "r²SCAN+rVV10_structure_of_the_wurtzite_phase": {"cell_A": [[9.713, 0.0, 0.0], [0.0, 11.216, 0.0], [0.0, 0.0, 10.194]], "fractional_positions": {"Al": "0.0000 0.0018 0.9985; 0.9999 0.1626 0.2512; 0.1630 0.4127 0.2483; 0.9954 0.0002 0.5028; 0.9955 0.1661 0.7514; 0.0008 0.4999 0.0004; 0.1567 0.9205 0.2568; 0.9958 0.4993 0.5017; 0.1581 0.7536 0.5039; 0.1595 0.9198 0.7464; 0.3300 0.1729 0.2600; 0.5019 0.4098 0.2563; 0.3331 0.4977 0.0085; 0.5009 0.7485 0.9971; 0.5077 0.7499 0.5045; 0.5018 0.9125 0.7469; 0.6680 0.1627 0.2559; 0.8378 0.7493 0.9981; 0.6750 0.5022 0.5029; 0.8408 0.9164 0.7506", "Ga": "0.1611 0.2513 0.0036; 0.1544 0.2531 0.5001; 0.1595 0.4157 0.7540; 0.0029 0.6692 0.2528; 0.9933 0.6653 0.7486; 0.5078 0.2501 0.4993; 0.5046 0.9212 0.2554; 0.8375 0.2476 0.0032; 0.6734 0.9975 0.5056; 0.8350 0.2500 0.5015; 0.6748 0.1633 0.7498; 0.8376 0.4162 0.7528; 0.6669 0.5030 0.0005; 0.8386 0.9205 0.2507; 0.8340 0.7501 0.5017; 0.6742 0.6714 0.7532", "Sc": "0.1569 0.7510 0.9926; 0.3297 0.9984 0.0058; 0.5020 0.2539 0.0038; 0.3320 0.9950 0.4842; 0.3282 0.1637 0.7390; 0.5049 0.4189 0.7434; 0.3316 0.6716 0.2445; 0.3281 0.4980 0.4867; 0.3321 0.6687 0.7437; 0.6720 0.9933 0.9921; 0.8366 0.4132 0.2453; 0.6688 0.6704 0.2438", "N": "0.0043 0.0046 0.1865; 0.1623 0.2483 0.1977; 0.9967 0.1596 0.4377; 0.1458 0.4144 0.4326; 0.9975 0.0046 0.6896; 0.1473 0.2528 0.6909; 0.9991 0.1639 0.9387; 0.1659 0.4205 0.9476; 0.0137 0.5053 0.1847; 0.1591 0.7638 0.1948; 0.0018 0.6625 0.4459; 0.1457 0.9116 0.4415; 0.9993 0.5007 0.6881; 0.1522 0.7585 0.6927; 0.9845 0.6556 0.9386; 0.1552 0.9254 0.9314; 0.3261 0.0054 0.2205; 0.5008 0.2450 0.2098; 0.3302 0.1801 0.4478; 0.5174 0.4171 0.4441; 0.3324 0.9835 0.6916; 0.5118 0.2426 0.6906; 0.3258 0.1713 0.9430; 0.4963 0.4284 0.9457; 0.3337 0.4844 0.2013; 0.4998 0.7636 0.1811; 0.3321 0.6836 0.4550; 0.5161 0.9081 0.4451; 0.3218 0.4939 0.6868; 0.5128 0.7537 0.6889; 0.3401 0.6595 0.9558; 0.4965 0.9044 0.9316; 0.6684 0.0038 0.1969; 0.8339 0.2346 0.1951; 0.6708 0.1628 0.4422; 0.8341 0.4194 0.4490; 0.6715 0.9937 0.7011; 0.8377 0.2490 0.6935; 0.6758 0.1693 0.9392; 0.8379 0.4165 0.9493; 0.6548 0.4931 0.1909; 0.8456 0.7569 0.1840; 0.6659 0.6639 0.4479; 0.8382 0.9170 0.4432; 0.6818 0.5082 0.6892; 0.8354 0.7569 0.6924; 0.6698 0.6723 0.9493; 0.8511 0.9083 0.9363"}}, "run_times": ["one phase's search with PET-MAD, and its r²SCAN+rVV10 relaxations in our DFT code, 6 runs (96 atoms): 85 to 256 s each on 8 vCPUs (AMD EPYC, Intel Xeon).", "one route's r²SCAN+rVV10 relaxations and elastic bands in our DFT code, with starts and steps from PET-MAD (96 atoms): 956 s on 8 vCPUs (Intel Xeon).", "r²SCAN+rVV10 single points in our DFT code, with a search for lower electronic states and Bader charges (96 atoms): 615 s on 16 vCPUs (Intel Xeon).", "the phases, bands and saddle relaxed again in r²SCAN, in our DFT code, with steps from PET-MAD (96 atoms): 765 s on 8 vCPUs (Intel Xeon).", "r²SCAN single points in our DFT code, with a search for lower electronic states (96 atoms): 330 s on 16 vCPUs (Intel Xeon).", "the phases, bands and saddle relaxed again in PBEsol, in our DFT code, with steps from PET-MAD (96 atoms): 945 s on 8 vCPUs (Intel Xeon).", "PBEsol single points in our DFT code, with a search for lower electronic states (96 atoms): 36 s on 16 vCPUs (AMD EPYC).", "the phases, bands and saddle relaxed again in LDA, in our DFT code, with steps from PET-MAD (96 atoms): 472 s on 8 vCPUs (AMD EPYC).", "LDA single points in our DFT code, with a search for lower electronic states (96 atoms): 34 s on 16 vCPUs (AMD EPYC).", "HSE06 single points in our DFT code, with a search for lower electronic states (96 atoms): 2,416 s on 16 vCPUs (Intel Xeon)."]}